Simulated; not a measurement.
{"formula": "Mg30ZnVO32", "space_group": "P4/mmm", "property": "effective masses", "method": {"name": "r²SCAN+U without spin–orbit coupling or phonons, as the bare bands' conductivity masses, averaged over each edge's carriers at 300 K", "program": "The DFT code and BoltzTraP2 26.3.1"}, "notes": ["A carrier's mass is the harmonic mean over directions.", "The distance to the next band is the least at one k-point, among the states within 0.1 eV of the edge.", "A density-of-states mass is that of one band with both spins which would hold as many carriers.", "The moments are held in their order, which a real crystal may have lost at 300 K. Another order, even of nearly the same energy, can halve or double a heavy mass.", "Values are capped at 50 mₑ. A heavier mass is only rough, and the interpolation's noise can make it far too light.", "The calculated cell is nearly 32 copies of a smaller one. That folds the bands, so the next band can be the same one, brought from another wavevector.", "These masses can depend strongly on the U, and with the same U two codes differed by a quarter in one of our tests. Real carriers in such a crystal may hop as small polarons, which are left out.", "The remaining notes are on the crystal's structure and ground state.", "In our tests on oxides, the gap in r²SCAN with a U missed measured ones by 0.5 eV on average, and was about as often too wide as too narrow.", "r²SCAN+U can choose the wrong magnetic order, or give one to a crystal that really has none."], "caution": "Some of these results are doubtful; see the notes after them.", "values": {"electron_mass_mₑ": 0.38, "electron_masses_by_direction_mₑ": {"in the ab plane": 0.39, "along c": 0.36}, "electron_density_of_states_mass_mₑ": 0.25, "effective_density_of_conduction_states_at_300_K_per_cm3": 3.2e+18, "distance_to_the_next_conduction_band_of_its_spin_eV": 1.33, "distance_to_the_conduction_bottom_of_the_other_spin_eV": 0.07, "hole_mass_mₑ": "over 50", "hole_masses_by_direction_mₑ": {"in the ab plane": "over 50", "along c": "over 50"}, "hole_density_of_states_mass_mₑ": 21, "effective_density_of_valence_states_at_300_K_per_cm3": 2.4e+21, "distance_to_the_next_valence_band_of_its_spin_eV": 0.0, "distance_to_the_valence_top_of_the_other_spin_eV": 2.84}, "structure": {"cell": {"a": 8.423, "c": 8.424}, "sites": [["Mg", "1a", 0, 0, 0], ["Mg", "1b", 0, 0, 0.5], ["Mg", "2e", 0, 0.5, 0.5], ["Mg", "2f", 0, 0.5, 0], ["Mg", "4j", 0.2501, 0.2501, 0], ["Mg", "4k", 0.2496, 0.2496, 0.5], ["Mg", "8s", 0.25, 0, 0.2499], ["Mg", "8t", 0.2495, 0.5, 0.2494], ["Zn", "1c", 0.5, 0.5, 0], ["V", "1d", 0.5, 0.5, 0.5], ["O", "2g", 0, 0, 0.2499], ["O", "2h", 0.5, 0.5, 0.2474], ["O", "4i", 0, 0.5, 0.2498], ["O", "4l", 0.2497, 0, 0], ["O", "4m", 0.2495, 0, 0.5], ["O", "4n", 0.2465, 0.5, 0], ["O", "4o", 0.2455, 0.5, 0.5], ["O", "8r", 0.2504, 0.2504, 0.25]], "relaxed_in": "r²SCAN+U (U = 1 eV on V)", "starting_structure": "a calculated one from the Materials Project"}, "ground_state": {"method": "r²SCAN+U", "program": "dft", "energy_above_hull_meV_per_atom": 13, "magnetic_order": "ferromagnetic", "kind_of_order_is_decided_in_this_method": false}, "notes_on_the_results": {"notes": ["Holes: 310 mₑ in the ab plane and 78 along c, with a harmonic mean of 150. Their density-of-states mass, that of one band with both spins which would hold as many carriers as all their valleys do, is 20.7 mₑ. At the edge's own wavevector, the next band of its spin lies 0.02 eV lower. Among the states within 0.1 eV of the edge, that vertical distance falls to zero. The other spin's edge lies about 2.84 eV lower.", "A check of the slopes at some points suggests that the interpolation makes the holes about 9% too heavy.", "The remaining notes are on the crystal's structure and ground state.", "The magnetic order is undecided, since the lowest states are too close to rank with confidence. The spins lie 8.4 Å or more apart and hardly couple, so they would be paramagnetic at all but the lowest temperatures."], "on_the_method": {"known_error": "We have no test on magnets or on bands as narrow as its holes', whose masses depend strongly on the functional and the U, and whose real carriers often hop as small polarons."}}, "run_times": {"this_property": ["r²SCAN+U single point with band energies, 5 runs (64 atoms, 150 k-points, spin-polarised): from 68 s (bands at 18 k-points) to 10 min (bands at 320 k-points) on 16 vCPUs (Intel Xeon), summing to 23 min.", "BoltzTraP2, band interpolation and Boltzmann transport (64 atoms, 5 bands, 93 irreducible k-points): 4 s on 4 vCPUs (AMD EPYC).", "Together these used 6.2 vCPU-hours."]}}